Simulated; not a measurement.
{"formula": "Cs2CuNbSe4", "space_group": "Fddd", "property": "relaxed structure and ground state", "method": {"name": "LAK", "program": "VASP 6.6.1", "in_general": "The crystal is relaxed with density functional theory in VASP, a plane-wave PAW code, using LAK, a meta-GGA functional, with spin. DFT starts from a learned potential's guess (PET-MAD or PET-OMat) where that lies near the starting structure, and from the starting structure too where the guess goes far. A few collinear magnetic orders are tried wherever a moment survives, and the relaxation keeps the starting symmetry unless such an order lowers it. All this is at 0 K, for perfectly ordered crystals, without zero-point energy, spin–orbit coupling, a Hubbard U or long-range dispersion forces. VASP gives the energies, forces and stresses, and our own optimiser moves the atoms and the cell, with the stress corrected for the finite cutoff."}, "structure": {"origin_choice": 2, "cell": {"a": 5.877, "b": 14.841, "c": 25.747}, "sites": [["Cs", "16g", 0.125, 0.125, 0.4467], ["Cu", "8a", 0.125, 0.125, 0.125], ["Nb", "8b", 0.125, 0.125, 0.625], ["Se", "32h", 0.1186, 0.2807, 0.9288]], "relaxed_in": "LAK", "starting_structure": "a measured one from the Crystallography Open Database", "before_relaxation": {"space_group": "Fddd", "origin_choice": 2, "cell": {"a": 5.804, "b": 14.486, "c": 25.418}, "sites": [["Cs", "16g", 0.125, 0.125, 0.4469], ["Cu", "8a", 0.125, 0.125, 0.125], ["Nb", "8b", 0.125, 0.125, 0.625], ["Se", "32h", 0.1181, 0.2796, 0.9292]]}}, "values": {"volume_Å3_per_atom": 35.09, "density_g_per_cm3": 4.37, "formation_energy_eV_per_atom": -1.188, "band_gap_eV": 1.92, "least_direct_gap_eV": 2.22, "magnetic_order": "none"}, "measured": ["Measured at 293 K: a = 5.804 Å, b = 14.486 Å and c = 25.418 Å (Rumpf et al., European Journal of Solid State and Inorganic Chemistry 34, 1187, 1997; COD 4030903). The relaxed volume is 5.1% larger. In the measured cell, the relaxed fractional coordinates put every atom within 0.02 Å of its measured place."], "notes_on_the_results": {"notes": ["Relaxed Cs₂CuNbSe₄: space group Fddd, 16 atoms in the primitive cell, 35.09 Å³ per atom, 4.37 g/cm³", "Neighbours: Cs has 8 Se at 3.74 to 3.97 Å. Cu has 4 Se at 2.48 Å and 2 Nb at 2.94 Å [CuSe₄ tetrahedron, angles 105 to 112°]. Nb has 4 Se at 2.43 Å and 2 Cu at 2.94 Å [NbSe₄ tetrahedron]. Se has 1 Nb at 2.43 Å, 1 Cu at 2.48 Å (Nb–Se–Cu 73°) and 4 Cs at 3.74 to 3.97 Å.", "Formation energy: −1.188 eV per atom, from bcc Cs (space group Im-3m), fcc Cu (space group Fm-3m), bcc Nb (space group Im-3m) and trigonal Se (space group P3_121).", "Magnetism: no moments survive from a start with parallel spins.", "Band gap (LAK): 1.92 eV, indirect, from a point near k = (0.52, 0.13, 0.92) to Γ. The least direct gap is 2.22 eV, at a point near k = (0.47, 0, 0). Here k is in the reciprocal axes of the conventional cell."]}, "run_times": {"this_calculation": ["VASP, LAK single point (16 atoms, 15 k-points, spin-polarised, light settings): 7.4 min on 4 vCPUs (AMD EPYC).", "The learned potential PET-OMat, finite-difference Hessian to precondition DFT's relaxation, 3 runs (16 atoms): 9 to 10 s each on 4 vCPUs (AMD EPYC), summing to 29 s.", "VASP, LAK relaxation, 3 runs (16 atoms, 3 steps): from 5.2 min (12 k-points) to 10 min (40 k-points) on 16 vCPUs, summing to 23 min.", "VASP, LAK single point with band energies (16 atoms, 20 k-points, bands at 93 k-points): 17 min on 16 vCPUs (AMD EPYC).", "Together these used 11 vCPU-hours."]}}